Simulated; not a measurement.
{"formula": "Ti5Ga2Sn", "space_group": "I4/mcm", "property": "a calculation that gave no result", "of": {"calculation": "magnetocrystalline anisotropy", "settings": {"functional": "r2SCAN", "self-consistent": false}}, "method": {"name": "magnetocrystalline anisotropy, for the crystal as relaxed in r²SCAN", "program": "dft"}, "notes": ["The remaining notes are on the crystal's structure and ground state.", "r²SCAN can give a metal moments that are too large, or that the real one lacks, and can choose the wrong order."], "structure": {"cell": {"a": 6.866, "c": 11.857}, "sites": [["Ti", "4c", 0, 0, 0], ["Ti", "16l", 0.1626, 0.6626, 0.1486], ["Ga", "8h", 0.3664, 0.8664, 0], ["Sn", "4a", 0, 0, 0.25]], "relaxed_in": "r²SCAN", "starting_structure": "a calculated one from the Alexandria database"}, "ground_state": {"method": "r²SCAN", "program": "dft", "energy_above_hull_meV_per_atom": 42, "magnetic_order": "ferromagnetic"}, "notes_on_the_results": {"notes": ["The anisotropy is not settled, since the spins' response to spin–orbit coupling could not be solved."]}, "run_times": {"this_calculation": ["r²SCAN single point with force-theorem magnetic anisotropy, stopped by an error (16 atoms, 128 k-points, spin-polarised): 90 s on 16 vCPUs (Intel Xeon)."]}}